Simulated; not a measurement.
{"what": "The passage of one Ni atom through monolayer 1H-MoSe₂ with a vacancy of one Mo and all its six Se neighbours.", "series": ["Metals through monolayer 1H-MoSe₂ with a vacancy of one Mo and all its six Se neighbours (the metal changes)", "Ni through openings in monolayer 1H-MoSe₂ (the opening changes)"], "method": "Plane-wave PAW DFT in our DFT code, with a smooth cutoff about 480 eV, Gaussian smearing of 0.01 eV, a dipole correction and a search for lower electronic states at each minimum and top. Structures, and every value that names no other method, are from r²SCAN+rVV10 on Γ alone, at its own lattice constant. The values of HSE06+rVV10, rev-vdW-DF2, RPBE are single points at those structures, and not their own minima or saddles. HSE06's rVV10 has our DFT code's own fitted damping. RPBE has no dispersion. Each value under energies includes the change that r²SCAN+rVV10 gave on a Γ-centred 3×3 k-mesh. The periodic cell is neutral, with one guest, and the sheet free-standing, with no substrate, metal film or field. Energies are static, with no zero-point or thermal terms, and with collinear spin and no spin–orbit coupling.", "search": "The learned potential PET-MAD-S 1.6 proposed the structures: it dropped the atom on up to ten spots of each face (or of one, where they're alike) and put it at 16 random places in the sheet, all within 3.9 Å of the defect's middle. The minima and tops given here were then relaxed in r²SCAN+rVV10, with every atom free and the cell fixed, the tops by a climbing elastic band. The atom was also dropped into the widest channel, and straight over the potential's best landing, in r²SCAN+rVV10 itself. The path is the lowest over all those hops, which may be joined through copies by symmetry. Hops that looked far lower than the highest weren't climbed. No path was tried on which the atom stays behind in place of one of the sheet's, so a lower route may exist.", "lab_check": "The barriers are unchecked, as we found no measured one for a metal's passage through a known opening. Against related measurements, mostly on supported sheets or bulk crystals, r²SCAN+rVV10 missed two of our marks. Taking a top under the free atom's energy plus 0.3 eV as passable, it gave 4 of 5 reported outcomes (3 of them inferred with DFT's help), but not the only one that was blocked, Au at bilayer silica. For K on graphene it gave a binding 46% (0.46 eV) stronger, and a height just over 7% lower, than those on graphite, against marks of 25% and 7%. It met our marks on 6 bond lengths in graphene's holes (1.2% off on average; 4 are EXAFS fits of N-doped carbon powders) and on adatoms' sites and magnetism (5 of 6 right, but not Co's site).", "known_errors": "The search can miss a lower path or minimum. A second one, with other random starts and twice the effort, moved 5 of 58 random cases' barriers by over 0.1 eV: one down by 0.4 eV (53%), and four up by 8 to 14%. Another learned potential led DFT to a barrier over 0.1 eV lower in 2 of 27 (by 4 to 5%), and to such a deeper minimum in 1 of 28 (by 7% of its binding). Cells about twice as large moved 10 barriers by 0.05 eV on average (1.5% of their mean, but 45% of the smallest), and their binding energies by up to 7%, though the cases that depend most on the k-mesh weren't among them. In 4 cases VASP, on the same structures, differed by up to 0.02 eV in the barrier (at most 8%) and up to 0.13 eV in the binding energy (29% of that one).", "definitions": "A minimum counts if the guest has pulled none of the sheet's atoms from its place and lies within 4.7 Å of the defect's axis, or else only where no other was found. A landing is the lowest such one that an atom dropped from that side relaxed into, which can lie within the sheet, or at which the proposed paths stopped at over 2.2 Å from the middle on that side, if the way from there has the same top. A barrier is the path's top over that landing, so it leaves out the energy to get away again afterwards. The binding energy is the free atom's and the empty sheet's, less that of the deepest minimum that counts, which needn't lie on the path. A height is over the sheet's middle plane, as that lies about the atom. The solid metal is fcc Ni.", "empty_sheet": {"cell": "Mo26Se48", "unstrained_lattice_constant_A": 3.304, "faces_are_alike": true, "widest_straight_channel_radius_to_the_nuclei_A": 3.23, "cell_moment_muB": {"r²SCAN+rVV10": 4.0, "HSE06+rVV10": 4.0, "rev-vdW-DF2": 0.01, "RPBE": 4.0}, "highest_filled_and_lowest_empty_level_from_the_upper_vacuum_eV": {"r²SCAN+rVV10": [-5.34, -5.01], "HSE06+rVV10": [-5.64, -4.82]}, "about": "This is the lowest form that was found from starts near the plain cut. One whose atoms have hopped to other sites could be lower.", "largest_move_as_the_opening_relaxed_A": 0.41}, "free_atom_moment_muB": {"r²SCAN+rVV10": 2.0, "HSE06+rVV10": 2.0, "rev-vdW-DF2": 2.0, "RPBE": 2.0}, "outcome": "From above the atom relaxes as far as it does from below, so no barrier was found on the way in. What holds it back is the depth of its minimum. In r²SCAN+rVV10 the opening holds the atom 2.2 eV more tightly than the perfect sheet does, not counting the sheet's own gain, so getting away costs more than passing. In its deepest minimum the guest has opened a bond of the sheet, and pushed one Se 2.7 Å from its site. That minimum still counts, as each atom keeps at least half of its bonds.", "energies": {"barrier_from_above_eV": {"r²SCAN+rVV10": 0.0}, "deepest_minimum_over_an_adatom_on_the_perfect_sheet_eV": {"HSE06+rVV10": -2.59, "rev-vdW-DF2": -2.78, "RPBE": -2.76}}, "landing_from_above": {"height_A": -0.28, "nearest_neighbours_A": {"Se": [2.25], "Mo": [2.35, 2.35]}, "guest_hirshfeld_moment_muB": 0.42, "guest_bader_charge_e": -0.12, "sheet_bonds_opened": ["Mo–Se from 2.65 to 4.82 Å"], "largest_move_of_a_sheet_atom_A": 2.66, "cell_moment_muB": {"r²SCAN+rVV10": 2.0, "HSE06+rVV10": 2.0, "rev-vdW-DF2": 2.0, "RPBE": 2.0}, "highest_filled_and_lowest_empty_level_from_the_upper_vacuum_eV": {"r²SCAN+rVV10": [-5.28, -4.93], "HSE06+rVV10": [-5.66, -4.72]}}, "structures": {"about": "Cartesian positions in Å, from r²SCAN+rVV10, of the guest and of 24 of the sheet's atoms about its way.", "cell": [[14.866, 8.583, 0.0], [-14.866, 8.583, 0.0], [0.0, 0.0, 17.0]], "empty": ["Mo 4.96 -2.86 0.00", "Mo 3.23 -0.29 0.00", "Se 4.89 -0.98 1.68", "Se 4.89 -0.98 -1.68", "Se -2.96 1.71 1.56", "Se -2.96 1.71 -1.56", "Mo -1.33 2.95 0.00", "Se -1.60 4.72 1.68", "Mo 1.36 2.97 0.00", "Se 2.98 1.72 1.58", "Se 2.98 1.72 -1.58", "Se 1.60 4.74 1.69", "Se 1.60 4.74 -1.69", "Mo 4.81 2.80 0.00", "Mo -0.01 -5.57 0.00", "Mo -1.89 -2.66 0.00", "Se 0.00 -3.44 1.58", "Se 0.00 -3.44 -1.58", "Mo 1.86 -2.65 0.00", "Se 3.29 -3.75 1.69", "Se 3.29 -3.75 -1.68", "Se -3.30 -3.76 1.69", "Se -3.30 -3.76 -1.69", "Mo -3.22 -0.32 0.00"], "landing_from_above": ["Ni 0.92 -0.53 -0.41", "Mo 4.88 -2.82 0.01", "Mo 3.20 -0.11 -0.01", "Se 4.83 -0.93 1.69", "Se 4.85 -0.92 -1.67", "Se -0.83 0.48 0.55", "Se -3.06 1.77 -1.28", "Mo -1.22 2.98 0.05", "Se -1.62 4.68 1.73", "Mo 1.34 2.97 0.01", "Se 3.01 1.82 1.63", "Se 2.99 1.82 -1.62", "Se 1.58 4.75 1.70", "Se 1.57 4.77 -1.66", "Mo 4.82 2.82 0.02", "Mo -0.03 -5.59 0.02", "Mo -1.90 -2.65 0.01", "Se -0.07 -3.51 1.63", "Se -0.08 -3.50 -1.62", "Mo 1.70 -2.72 -0.01", "Se 3.22 -3.72 1.69", "Se 3.22 -3.74 -1.67", "Se -3.33 -3.75 1.70", "Se -3.34 -3.75 -1.66", "Mo -3.18 -0.44 0.05"]}, "run_times": ["relaxation with r²SCAN+rVV10 in our DFT code (3 atoms): 7 s on 8 vCPUs (AMD EPYC).", "starting structures, relaxed by the learned potential PET-MAD-S 1.6 (74 atoms): 54 s on 4 vCPUs (AMD EPYC).", "r²SCAN+rVV10 relaxations in our DFT code, with searches for lower electronic states, 24 runs (74 to 75 atoms): 1,106 to 4,497 s each on 16 vCPUs (AMD EPYC).", "a search for resting places and paths, by the learned potential PET-MAD-S 1.6 (75 atoms): 227 s on 8 vCPUs (AMD EPYC).", "single points in our DFT code, with searches for lower electronic states, by r²SCAN+rVV10, rev-vdW-DF2, RPBE, 3 runs (1 to 75 atoms): 107 to 3,854 s each on 16 vCPUs (AMD EPYC).", "HSE06+rVV10 single point in our DFT code, started from r²SCAN+rVV10's, with searches for lower electronic states, 3 runs (1 to 75 atoms): 30 to 257 s each on one H200.", "r²SCAN+rVV10 relaxation of the solid metal in our DFT code (1 atoms): 8 s on 8 vCPUs (AMD EPYC)."]}